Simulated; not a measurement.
{"formula": "In2Ga4Sn3", "space_group": "C2/m", "property": "electric field gradients and quadrupole couplings", "method": {"name": "r²SCAN", "program": "dft", "known_error": "In our tests on 74 crystals, 83 quadrupole couplings of various elements lay typically 10% from the measured ones, and within 25% four times in five, though small ones can be far off."}, "notes": ["The gradients are for atoms at rest. Vzz is the tensor's principal value of largest size. A coupling is the size of eQVzz/h, for the isotope's tabulated quadrupole moment Q (Stone, IAEA, INDC(NDS)-0833, 2021). A site's number counts its element's sites in the structure's order.", "Spin–orbit coupling is left out, which can move the gradients at and beside In and Sn. In our tests it moved some heavy elements' by next to nothing, and Bi's in Bi₂Se₃ by over half.", "The remaining notes are on the crystal's structure and ground state.", "r²SCAN puts grey tin, the reference for Sn, about 0.1 eV per atom too far below white tin, the metal (against the real difference in Mehl et al., arXiv:2010.07168). So a metal's formation energy can be about 0.1 eV too high for each Sn atom, as our fit to measured intermetallics also finds, with a wide scatter. That changes its energy above the hull only where elemental Sn is a competing phase."], "caution": "Some of these results are doubtful; see the notes after them.", "structure": {"cell": {"a": 12.852, "b": 3.912, "c": 8.668, "beta": 78.39}, "sites": [["In", "4i", 0.3067, 0, 0.125], ["Ga", "4i", -0.0046, 0, 0.6579], ["Ga", "4i", 0.3688, 0, 0.7876], ["Sn", "2a", 0, 0, 0], ["Sn", "4i", 0.3446, 0, 0.4645]], "relaxed_in": "r²SCAN", "starting_structure": "a calculated one from the Alexandria database"}, "values": {"sites": {"In": {"Vzz_1e21_V_per_m2": -6.59, "asymmetry": 0.2, "isotope": "115In", "quadrupole_coupling_size_MHz": 123, "highest_NQR_line_MHz": 20.4}, "Ga1": {"Vzz_1e21_V_per_m2": 6.51, "asymmetry": 0.42, "Vzz_axis": "at 77° to its shortest bond (to Ga)", "isotope": "69Ga", "quadrupole_coupling_size_MHz": 26.9, "highest_NQR_line_MHz": 13.9}, "Ga2": {"Vzz_1e21_V_per_m2": -3.87, "asymmetry": 0.87, "Vzz_axis": "at 52° to its shortest bond (to Ga)", "isotope": "69Ga", "quadrupole_coupling_size_MHz": 16.0, "highest_NQR_line_MHz": 8.96}, "Sn1": {"Vzz_1e21_V_per_m2": -13.9, "asymmetry": 0.27}, "Sn2": {"Vzz_1e21_V_per_m2": -6.82, "asymmetry": 0.16}}}, "ground_state": {"method": "r²SCAN", "program": "dft", "energy_above_hull_meV_per_atom": 123, "magnetic_order": "none"}, "notes_on_the_results": {"notes": ["By Löwdin's projections, Ga1's p orbital along the axis of Vzz holds 0.56 electrons, and the two across it 0.69 each on average; Ga2's p orbital along the axis of Vzz holds 0.73 electrons, and the two across it 0.64 each on average. These counts move charge from anions to cations, so they compare only between sites with like neighbours, and to about 0.03 electron. In our tests an imbalance of under 0.2 electron followed the gradient poorly.", "At In, Sn1 and Sn2, a coarser mesh of k-points may change the gradient by up to a quarter, or by 0.04 × 10²¹ V/m² where it is small.", "Where the asymmetry is near 1, Vzz's sign and axis say little.", "The remaining notes are on the crystal's structure and ground state.", "The crystal's relaxation moved far from the starting structure."]}, "run_times": {"this_property": ["r²SCAN single point with electric field gradients, 2 runs (9 atoms): 19 s (960 k-points) and 38 s (1,920 k-points) on 16 vCPUs (AMD EPYC).", "r²SCAN single point (9 atoms, 432 k-points): 15 s on 16 vCPUs (AMD EPYC).", "Together these used 19 vCPU-minutes."]}}